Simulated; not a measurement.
{"formula": "HgAl2Se4", "space_group": "Fd-3m", "property": "orbital make-up of the electronic states", "method": {"name": "r²SCAN, with Löwdin's projections of the states", "program": "our DFT code", "known_error": "In our tests on 61 crystals, our DFT code and VASP agreed within 0.05 eV on a centre and 1 point on a share nine times in ten, but another choice of orbitals often changes a share by 10 to 60% of itself, and typically moves a centre by 0.1 eV, or by 0.3 for an early metal's d and 0.7 for a metal's p."}, "notes": ["Our DFT code projects the states on free atoms' orbitals, made orthogonal by Löwdin's method, and our own script averages over energy, so counts and shares are approximate.", "A shell's centre is the mean energy of the middle 80% of its filled states, over all its element's atoms, and its marks are the means around their 10% and 90% points. Its count includes its share of the bonds, so a formally empty shell has one too.", "Energies are from the valence-band top, and states are counted down to −17 eV. A shell may have gaps between its marks, so its centre is a mean and needn't be a level. Weight in a distant band can pull a mark far out, and the centre too.", "The shares of the highest filled and the lowest empty state are means over any states that are degenerate with them. Those within 0.3 eV can differ, since a flatter band nearby can outweigh that state.", "These states are calculated without spin–orbit coupling, which would split Hg 5d and Se 4p.", "The remaining notes are on the crystal's structure and ground state.", "A real form can lie above another if it is made at high pressure or temperature. DFT can also misrank two forms, as r²SCAN puts rutile above anatase, and hcp Co above bcc.", "With spin–orbit coupling a gap in r²SCAN is usually too narrow, so it needn't be nearer the real one than the gap without."], "caution": "Some of these results are doubtful; see the notes after them.", "structure": {"origin_choice": 2, "cell": {"a": 10.89}, "sites": [["Hg", "8a", 0.125, 0.125, 0.125], ["Al", "16d", 0.5, 0.5, 0.5], ["Se", "32e", 0.2642, 0.2642, 0.2642]], "relaxed_in": "r²SCAN", "starting_structure": "a calculated one from the Materials Project"}, "values": {"filled_shells": {"Hg 5d": {"electrons_per_atom": 10.0, "centre_eV": -6.49, "lower_mark_eV": -6.9, "upper_mark_eV": -5.0}, "Al 3p": {"electrons_per_atom": 1.7, "centre_eV": null, "lower_mark_eV": null, "upper_mark_eV": -1.5}, "Se 4p": {"electrons_per_atom": 4.7, "centre_eV": -2.43, "lower_mark_eV": -5.7, "upper_mark_eV": -0.5}}, "shares_within_0.3_eV_of_the_valence_band_top_percent": {"Se 4p": 89, "Hg 5d": 4, "Al 3p": 4, "the rest": 3}, "shares_within_0.3_eV_of_the_conduction_band_bottom_percent": {"Se 4p": 18, "Al 3p": 1, "the rest": 81}, "shares_of_the_highest_filled_state_percent": {"Se 4p": 88, "Al 3p": 6, "Hg 5d": 5, "the rest": 2}, "shares_of_the_lowest_empty_state_percent": {"Se 4p": 9, "the rest": 91}}, "ground_state": {"method": "r²SCAN", "program": "our DFT code", "energy_above_hull_meV_per_atom": 55, "magnetic_order": "none"}, "notes_on_the_results": {"notes": ["Part of Al 3p lies far down, among the s bands, which pull its lower mark down to −13.2 eV, and can pull its centre too, which comes out at −6.01 eV, so neither is given as a value.", "At the conduction-band bottom the band is so light that few k-points lie near it, so the shares within 0.3 eV of it may be off by 10 points.", "The rest of the states lies in shells that aren't named, such as most elements' outer s, or in no orbital, as between the atoms. At the conduction-band bottom it is so large that the named shells are a poor description. Most metals' empty p shells aren't projected on, so their neighbours' counts and shares take in part of that weight.", "The remaining notes are on the crystal's structure and ground state.", "The crystal lies 55 meV per atom above another structure of this formula, a measured one (COD 1537368) in space group I-4.", "Without spin–orbit coupling, a narrow gap in r²SCAN of a compound of Sb, Te, Hg or Tl can be too wide as well as too narrow."]}, "run_times": {"this_property": ["Our DFT code, r²SCAN single point with density of states (14 atoms, 5×5×5 k-mesh, 9×9×9 k-mesh for the density of states): 13 s on 16 vCPUs (AMD EPYC)."]}}